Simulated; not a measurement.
{"series": "H on As's site in BAs, at each charge, as a scatterer of heat", "what_changes": "the charge", "about": "These values are gathered from the members' own records, and the series may have further members that aren't given here. A pair of members is compared in the methods that have both. The methods disagree on it if two put it in opposite orders, each by more than any stated margin, and it's otherwise too close to tell if one is within that margin. Signs are counted likewise. A percentage is null where the mean size is within the margin. Agreement between methods doesn't show that they're right.", "quantities": [{"quantity": "the thermal resistivity that 1e20 defects per cm³ add at 300 K, in m K/kW", "methods_and_checks": ["Each value is from VASP's force constants in that method, our T-matrix for one defect, and phono3py's Boltzmann equation, with our own sum over the three lowest branches. HSE06 and PBEsol take part of their force constants from r²SCAN, so the three aren't independent. Scattering by free carriers is left out, and for dopants that give them the measured added resistivity is typically four times r²SCAN's. For other impurities r²SCAN's is typically off by a factor of 1.6, either way. Both missed our pass mark of 1.5. Defects nearly always lower the conductivity, so the tally of signs says little here."], "members": [{"member": "a charge of 0", "note": "In r²SCAN the guest has moved 1.0 Å off the site of the As that it replaces, so it isn't a plain substitution.", "r²SCAN": 9.8, "HSE06": 9.71, "PBEsol": 9.99}, {"member": "a charge of −1", "note": "In r²SCAN the guest has moved 0.9 Å off the site of the As that it replaces, so it isn't a plain substitution.", "r²SCAN": 9.38, "HSE06": 9.21}], "agreement": {"all methods": {"on_each_member's_sign": {"agree": 2, "disagree": 0}, "on_each_pair's_order": {"agree": 1, "disagree": 0}}, "HSE06 against r²SCAN": {"on_each_member's_sign": {"agree": 2, "disagree": 0}, "on_each_pair's_order": {"agree": 1, "disagree": 0}, "mean_difference": -0.13, "mean_absolute_difference_as_percent_of_the_mean_size": 1.4, "mean_absolute_difference_in_changes_between_members_as_percent_of_their_mean_size": 19.0}}}, {"quantity": "the fall in the conductivity, as a mean over directions, at 300 K with 1e20 defects per cm³, in per cent", "methods_and_checks": ["Each value is from VASP's force constants in that method, our T-matrix for one defect, and phono3py's Boltzmann equation, with our own sum over the three lowest branches. HSE06 and PBEsol take part of their force constants from r²SCAN, so the three aren't independent. Scattering by free carriers is left out, and for dopants that give them the measured added resistivity is typically four times r²SCAN's. For other impurities r²SCAN's is typically off by a factor of 1.6, either way. Both missed our pass mark of 1.5. Defects nearly always lower the conductivity, so the tally of signs says little here."], "members": [{"member": "a charge of 0", "note": "In r²SCAN the guest has moved 1.0 Å off the site of the As that it replaces, so it isn't a plain substitution.", "r²SCAN": 93.4, "HSE06": 94.0, "PBEsol": 92.6}, {"member": "a charge of −1", "note": "In r²SCAN the guest has moved 0.9 Å off the site of the As that it replaces, so it isn't a plain substitution.", "r²SCAN": 93.1, "HSE06": 93.7}], "agreement": {"margin": 1.0, "all methods": {"on_each_member's_sign": {"agree": 2, "disagree": 0}, "on_each_pair's_order": {"agree": 0, "disagree": 0, "too_close_to_tell": 1}}, "HSE06 against r²SCAN": {"on_each_member's_sign": {"agree": 2, "disagree": 0}, "on_each_pair's_order": {"agree": 0, "disagree": 0, "too_close_to_tell": 1}, "mean_difference": 0.6, "mean_absolute_difference_as_percent_of_the_mean_size": 0.6, "mean_absolute_difference_in_changes_between_members_as_percent_of_their_mean_size": null}}}, {"quantity": "the guest's mean stiffness against being moved alone, as a change in per cent from that of the atom that it replaces", "methods_and_checks": ["Each value is from VASP's force constants in that method, our T-matrix for one defect, and phono3py's Boltzmann equation, with our own sum over the three lowest branches. HSE06 and PBEsol take part of their force constants from r²SCAN, so the three aren't independent. Scattering by free carriers is left out, and for dopants that give them the measured added resistivity is typically four times r²SCAN's. For other impurities r²SCAN's is typically off by a factor of 1.6, either way. Both missed our pass mark of 1.5."], "members": [{"member": "a charge of 0", "note": "In r²SCAN the guest has moved 1.0 Å off the site of the As that it replaces, so it isn't a plain substitution.", "r²SCAN": -50.0, "HSE06": -51.0, "PBEsol": -52.0}, {"member": "a charge of −1", "note": "In r²SCAN the guest has moved 0.9 Å off the site of the As that it replaces, so it isn't a plain substitution.", "r²SCAN": -54.0, "HSE06": -55.0}], "agreement": {"margin": 2.0, "all methods": {"on_each_member's_sign": {"agree": 2, "disagree": 0}, "on_each_pair's_order": {"agree": 1, "disagree": 0}}, "HSE06 against r²SCAN": {"on_each_member's_sign": {"agree": 2, "disagree": 0}, "on_each_pair's_order": {"agree": 1, "disagree": 0}, "mean_difference": -1.0, "mean_absolute_difference_as_percent_of_the_mean_size": 1.9, "mean_absolute_difference_in_changes_between_members_as_percent_of_their_mean_size": 0.0}}}]}